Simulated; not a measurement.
{"title": "H* + H* → H₂(g), at neighbouring atoms of two dimers in one row (Si–H and Ge–H) on H-covered Si₀.₇₅Ge₀.₂₅(001)-2×1, strained to the lattice of Si (−1.0%)", "sort": "recombinative desorption", "process": "epitaxy on Si₀.₇₅Ge₀.₂₅ from the vapour, or its doping, pretreatment or contamination", "equation": "H* + H* → H₂(g)", "surface": "H-covered Si₀.₇₅Ge₀.₂₅(001)-2×1, strained to the lattice of Si (−1.0%): rows of dimers, eight to a cell. Each dangling bond bears H. The site is neighbouring atoms of two dimers in one row (Si and Ge), which each bear H. In the equation, * marks a group on the surface.", "series": [{"series": "recombinative desorption, as the crystal changes (reaction: H* + H* → H₂(g); face: (001)-2×1; cover of the other sites: H; strain: that of growth on Si; at neighbouring atoms of two dimers in one row (Si–H and Ge–H))", "what_changes": "the crystal", "here": "Si₀.₇₅Ge₀.₂₅"}, {"series": "recombinative desorption, as the site's atoms change (reaction: H* + H* → H₂(g); crystal: Si₀.₇₅Ge₀.₂₅; face: (001)-2×1; cover of the other sites: H; site: neighbouring atoms of two dimers in one row; strain: that of growth on Si)", "what_changes": "the site's atoms", "here": "at neighbouring atoms of two dimers in one row (Si–H and Ge–H)"}, {"series": "recombinative desorption, as the site changes (reaction: H* + H* → H₂(g); crystal: Si₀.₇₅Ge₀.₂₅; face: (001)-2×1; cover of the other sites: H; site's atoms: Si and Ge; strain: that of growth on Si)", "what_changes": "the site", "here": "at neighbouring atoms of two dimers in one row (Si–H and Ge–H)"}, {"series": "recombinative desorption, as the cover of the other sites changes (reaction: H* + H* → H₂(g); crystal: Si₀.₇₅Ge₀.₂₅; face: (001)-2×1; strain: that of growth on Si; at neighbouring atoms of two dimers in one row (Si–H and Ge–H))", "what_changes": "the cover of the other sites", "here": "H"}, {"series": "recombinative desorption, as the reaction changes (crystal: Si₀.₇₅Ge₀.₂₅; face: (001)-2×1; cover of the other sites: H; site: neighbouring atoms of two dimers in one row; site's atoms: Si and Ge; strain: that of growth on Si)", "what_changes": "the reaction", "here": "H* + H* → H₂(g), at neighbouring atoms of two dimers in one row (Si–H and Ge–H)"}], "method": {"slab": "The slab has 7 atomic layers, and was built, before its strain, at the weighted mean of the r²SCAN+rVV10 lattice constants of Si and Ge. Its atoms are in one fixed random arrangement, apart from the site's, and other arrangements would give other values. Its lowest two layers are held, as is the underside's ending of H. The top's reconstruction and cover were chosen, and weren't tested against others. For this record DFT relaxed all but the 64 held atoms of the slab's 160 (Ge₂₉Si₈₃H₄₈), in a periodic cell of 15.37 by 15.37 Å at 90° (2.36 nm²) that is 22.5 Å high.", "dft": "Plane-wave PAW DFT in our DFT code, with a cutoff of 510 eV (around which the plane waves fade out), the single k-point (0.25, 0.25), Gaussian smearing of 0.02 eV and a dipole correction. Each gas is one molecule in a box, at the same cutoff. Structures were converged on r²SCAN+rVV10's own forces, to 0.03 eV/Å unless a doubt says otherwise, by our optimiser, in which a learned potential only chooses the next point. Each energy is then a single point with a search for lower electronic states, magnetic ones included. The values in HSE06-D3(BJ), rev-vdW-DF2 and RPBE are such single points on r²SCAN+rVV10's structures, and not those methods' own minima or saddles. RPBE has no dispersion term, so can put a state that dispersion binds, as it does a large adsorbed molecule, far too high.", "search": "Paths were searched with the potential PET-MAD (PET-MAD-S 1.6, learned from r²SCAN without spin), with D3(BJ) added. From 1 choice of reacting atoms it relaxed 95 poses with the bonds half made, tried to climb from 1 of them to saddles, and drove the bonds from 10 other starts, and found 11 paths, repeats included. One of the lowest paths was then tried in DFT. Each saddle has a negative curvature in DFT, and was followed down on both sides. A lower path, or another reaction altogether, may exist.", "zero_point_terms": "They are harmonic, from the vibrations of 11 atoms at and around the reacting bonds, with all the others held. Each is for r²SCAN+rVV10's own states, and needn't suit a method whose value is between others."}, "known_errors": ["This sort of step missed our check against measurements. Against 6 measured barriers to the desorption of H₂ from Si, Ge and diamond, and of HCl and HBr from Ge, with zero-point terms added and the lowest of our mechanisms for each, r²SCAN+rVV10 was off by 0.33 eV on average (15% of their mean size), and too high in 4. On the same structures the error was 0.34 eV (15%) in HSE06-D3(BJ), 0.43 eV (19%) in rev-vdW-DF2, 0.49 eV (21%) in RPBE. Of 8 differences over 0.3 eV between those cases, r²SCAN+rVV10 had the right sign in 8, and was off by 0.63 eV (39%) on average. Most of the references rest on desorption peaks with an assumed prefactor, and are uncertain by about 15%. The largest misses, on diamond, are each for one mechanism. ", "In 94 random steps of this kind, a second search with two to four times the tries found a path more than 0.1 eV lower, or one with no barrier, in 6, where barriers averaged 1.0 eV. Six slower ones hadn't ended, and neither search can find a mechanism that wasn't among its routes.", "On our structures, mostly of non-metals, VASP's single points repeated 133 of r²SCAN+rVV10's barriers to 0.008 eV on average (1% of their mean size), and 159 reaction energies to 0.012 eV (1%). A finer k-mesh moved such values by under 0.01 eV on average (under 1%), and by 0.17 eV at most.", "Energies are electronic ones, extrapolated to no smearing, with no zero-point, thermal or entropy terms and no spin–orbit coupling. They hold for this slab and coverage, and the slab's size wasn't varied for this case."], "reacting_bonds": {"site_and_mechanism": "the two groups join and leave", "bonds_to_form": ["H159–H160"], "bonds_to_break": ["Si11–H159", "Ge15–H160"]}, "outcome": "One saddle was found on the path.", "values": [{"quantity": "barrier", "definition": "The energy of the saddle less that of the surface before the step.", "eV": {"r²SCAN+rVV10": 2.03, "HSE06-D3(BJ)": 2.03, "rev-vdW-DF2": 1.74, "RPBE": 1.78}, "agreement": "The slab's 3 methods with dispersion span 0.29 eV, or 14% of r²SCAN+rVV10's value.", "zero_point_term_to_add_eV": {"r²SCAN+rVV10": -0.09}}, {"quantity": "reverse barrier", "definition": "The energy of the saddle less that of the path's end.", "eV": {"r²SCAN+rVV10": 0.03, "HSE06-D3(BJ)": 0.02, "rev-vdW-DF2": -0.09, "RPBE": -0.01}, "agreement": "The slab's 3 methods with dispersion lie on both sides of zero, and span 0.12 eV.", "zero_point_term_to_add_eV": {"r²SCAN+rVV10": 0.02}}, {"quantity": "largest rise", "definition": "Each method's own largest rise from one state to a later one, between the reactants and the products, among the states that it calculated. In r²SCAN+rVV10 it's from the surface before the step to the products apart.", "eV": {"r²SCAN+rVV10": 2.05, "HSE06-D3(BJ)": 2.09, "rev-vdW-DF2": 1.91, "RPBE": 1.79}, "agreement": "The slab's 3 methods with dispersion span 0.18 eV, or 9% of r²SCAN+rVV10's value.", "zero_point_term_to_add_eV": {"r²SCAN+rVV10": -0.15}}, {"quantity": "reaction energy", "definition": "The energy of the products apart less that of the surface before the step. It's negative where the step releases energy. The surface after is the lowest of 3 relaxed forms.", "eV": {"r²SCAN+rVV10": 2.05, "HSE06-D3(BJ)": 2.09, "rev-vdW-DF2": 1.91, "RPBE": 1.77}, "agreement": "The slab's 3 methods with dispersion agree on the sign, and span 0.18 eV, or 9% of r²SCAN+rVV10's value. RPBE, without dispersion, has the same sign as r²SCAN+rVV10.", "zero_point_term_to_add_eV": {"r²SCAN+rVV10": -0.15}}, {"quantity": "reaction energy before anything leaves", "definition": "The energy of the path's end less that of the surface before the step.", "eV": {"r²SCAN+rVV10": 2.0, "HSE06-D3(BJ)": 2.01, "rev-vdW-DF2": 1.82, "RPBE": 1.79}, "agreement": "The slab's 3 methods with dispersion agree on the sign, and span 0.19 eV, or 9% of r²SCAN+rVV10's value. RPBE, without dispersion, has the same sign as r²SCAN+rVV10.", "zero_point_term_to_add_eV": {"r²SCAN+rVV10": -0.11}}, {"quantity": "desorption energy of what leaves", "definition": "The energy of the products apart less that of the path's end. It includes the surface's relaxation afterwards, and no barrier to it was searched for.", "eV": {"r²SCAN+rVV10": 0.05, "HSE06-D3(BJ)": 0.08, "rev-vdW-DF2": 0.09, "RPBE": -0.02}, "agreement": "The slab's 3 methods with dispersion agree on the sign, and span 0.04 eV.", "zero_point_term_to_add_eV": {"r²SCAN+rVV10": -0.04}}], "rate_constants": {"about": "log₁₀ of rates in s⁻¹ over one saddle at one site, by harmonic transition-state theory. Each takes its method's energies, and r²SCAN+rVV10's quantum vibrations of the atoms that the zero-point terms cover, with those under 50 cm⁻¹ raised to that. The spread is that of the methods with dispersion. It isn't the whole error, since tunnelling, other paths, anharmonic motion and the other atoms' entropy are left out. None is given where a barrier is too low for the theory, or from a molecule that the method binds by under 3kT. They haven't been checked against measurements, and aren't rates of growth or etching.", "tables": [{"of": "From the surface before the step over the saddle.", "rates": [{"celsius": 400, "log10_per_second": {"r²SCAN+rVV10": -0.7, "HSE06-D3(BJ)": -0.7, "rev-vdW-DF2": 1.5, "RPBE": 1.2}, "spread_in_decades": 2.2}, {"celsius": 600, "log10_per_second": {"r²SCAN+rVV10": 2.8, "HSE06-D3(BJ)": 2.8, "rev-vdW-DF2": 4.5, "RPBE": 4.2}, "spread_in_decades": 1.7}, {"celsius": 800, "log10_per_second": {"r²SCAN+rVV10": 5.0, "HSE06-D3(BJ)": 5.0, "rev-vdW-DF2": 6.4, "RPBE": 6.2}, "spread_in_decades": 1.4}, {"celsius": 1000, "log10_per_second": {"r²SCAN+rVV10": 6.5, "HSE06-D3(BJ)": 6.5, "rev-vdW-DF2": 7.7, "RPBE": 7.5}, "spread_in_decades": 1.2}]}]}, "states": {"about": "All of these are r²SCAN+rVV10's, unless a key names another method. An atom's number is its place in the cell, and a bonded neighbour is any atom within about 1.3 times the sum of the covalent radii, which at a saddle can be a mere contact. Energies count from the surface before the step, with any arriving gas far away. An imaginary wavenumber is from DFT's curvature along a direction that the optimiser's model gave, so its size is a lower limit. Stiff vibrations are the harmonic ones above 1300 cm⁻¹, of the atoms around the reacting bonds alone. Bader's charges are left out where their basins were doubtful, and on a slab with covalent bonds between like atoms, where their signs can mislead. Löwdin's are on another scale, and are too positive by the electrons that their orbitals miss, as their mean shows. Atoms' moments are Hirshfeld's. A slab's gap and edges are those of the whole thin slab at its k-points, surface states and underside included, so they aren't the material's own. Those points omit Γ, so they can overstate even the slab's gap, and serve only to compare states. Where a molecule has no bound empty level, its LUMO is a state of its box. The dipole is the whole cell's, and is positive where its positive end is on top.", "in_order": [{"state": "the surface before the step", "is": "a minimum", "energy_eV": 0.0, "lengths_Å": {"H159–H160": 3.8, "Si11–H159": 1.49, "Ge15–H160": 1.54}, "stiff_vibrations_per_cm": [2065, 2067, 2162, 2163], "bonded_neighbours_Å": {"Si11": "H159 1.49, Si27 2.33, Ge23 2.38, Ge12 2.44", "Ge15": "H160 1.54, Si27 2.38, Si31 2.38, Si16 2.44", "H159": "Si11 1.49", "H160": "Ge15 1.54"}, "loewdin_charges_e": {"Si11": 0.2, "Ge15": 0.02, "H159": -0.04, "H160": -0.01, "mean of all atoms": 0.04}, "gap_eV": {"r²SCAN+rVV10": 1.97, "HSE06-D3(BJ)": 2.42}, "band_edges_from_the_vacuum_eV": {"r²SCAN+rVV10": {"highest_filled": -5.22, "lowest_empty": -3.25}, "HSE06-D3(BJ)": {"highest_filled": -5.45, "lowest_empty": -3.03}}, "dipole_e_Å": 0.24}, {"state": "the path's start", "is": "a minimum", "energy_eV": 0.0, "lengths_Å": {"H159–H160": 3.79, "Si11–H159": 1.49, "Ge15–H160": 1.54}}, {"state": "the saddle", "is": "a saddle", "energy_eV": 2.03, "lengths_Å": {"H159–H160": 0.78, "Si11–H159": 2.34, "Ge15–H160": 2.41}, "angles_deg": {"Si11–H159–H160": 130, "Ge15–H160–H159": 127}, "imaginary_wavenumber_per_cm": 193, "stiff_vibrations_per_cm": [2066, 2158, 3505], "bonded_neighbours_Å": {"Si11": "Si27 2.31, Ge23 2.37, Ge12 2.44", "Ge15": "Si27 2.37, Si31 2.40, Si16 2.46", "H159": "H160 0.78", "H160": "H159 0.78"}, "loewdin_charges_e": {"Si11": 0.09, "Ge15": -0.08, "H159": 0.01, "H160": 0.03, "mean of all atoms": 0.04}, "moments_muB": {"cell": 0.0, "Si11": 0.32, "Ge15": -0.3}, "gap_eV": {"r²SCAN+rVV10": 1.1, "HSE06-D3(BJ)": 1.41}, "dipole_e_Å": 0.2}, {"state": "the path's end", "is": "a minimum", "energy_eV": 2.0, "lengths_Å": {"H159–H160": 0.75, "Si11–H159": 3.0, "Ge15–H160": 3.0}, "stiff_vibrations_per_cm": [2065, 2159, 4298], "bonded_neighbours_Å": {"Si11": "Si27 2.32, Ge23 2.36, Ge12 2.44", "Ge15": "Si27 2.38, Si31 2.38, Si16 2.45", "H159": "H160 0.75", "H160": "H159 0.75"}, "loewdin_charges_e": {"Si11": 0.07, "Ge15": -0.06, "H159": 0.03, "H160": 0.03, "mean of all atoms": 0.04}, "moments_muB": {"cell": 0.0, "Si11": 0.52, "Ge15": -0.48}, "gap_eV": {"r²SCAN+rVV10": 1.06, "HSE06-D3(BJ)": 1.39}, "dipole_e_Å": 0.21}, {"state": "the surface after the step", "is": "a minimum", "stiff_vibrations_per_cm": [2065, 2161], "bonded_neighbours_Å": {"Si11": "Si27 2.32, Ge23 2.37, Ge12 2.44", "Ge15": "Si27 2.38, Si31 2.38, Si16 2.45"}, "loewdin_charges_e": {"Si11": 0.08, "Ge15": -0.05, "mean of all atoms": 0.04}, "moments_muB": {"cell": 0.0, "Si11": 0.57, "Ge15": -0.53}, "gap_eV": {"r²SCAN+rVV10": 1.04, "HSE06-D3(BJ)": 1.38}, "band_edges_from_the_vacuum_eV": {"r²SCAN+rVV10": {"highest_filled": -5.1, "lowest_empty": -4.06}, "HSE06-D3(BJ)": {"highest_filled": -5.26, "lowest_empty": -3.88}}, "dipole_e_Å": 0.21}, {"state": "the leaving gas", "is": "a molecule of H₂", "lengths_Å": {"H159–H160": 0.74}, "stiff_vibrations_per_cm": [4428], "bonded_neighbours_Å": {"H159": "H160 0.74", "H160": "H159 0.74"}, "loewdin_charges_e": {"H159": 0.04, "H160": 0.04, "mean of all atoms": 0.04}, "homo_lumo_gap_eV": {"r²SCAN+rVV10": 10.91, "HSE06-D3(BJ)": 11.49}}]}, "structures": {"about": "Positions in Å of the reacting groups and the atoms that hold them, with the vacuum along +z. The slab is periodic in its plane, so two bonded atoms may be printed a cell apart. The minima and saddles are r²SCAN+rVV10's.", "the path's start": "Si11 8.41 7.73 15.19; Ge12 10.85 7.70 15.18; Ge15 8.42 11.54 15.18; Si16 10.86 11.53 15.15; Ge23 7.80 5.79 13.96; Si27 7.83 9.60 13.92; Si31 7.81 13.46 13.90; H159 7.87 7.75 16.58; H160 7.85 11.54 16.60", "the saddle": "Si11 8.43 7.75 15.11; Ge12 10.87 7.70 15.17; Ge15 8.41 11.51 15.19; Si16 10.86 11.53 15.15; Ge23 7.78 5.78 13.97; Si27 7.81 9.61 13.90; Si31 7.80 13.45 13.91; H159 8.10 9.16 16.95; H160 8.10 9.95 16.99", "the path's end": "Si11 8.43 7.71 15.14; Ge12 10.87 7.69 15.18; Ge15 8.41 11.55 15.17; Si16 10.87 11.53 15.15; Ge23 7.79 5.77 13.95; Si27 7.80 9.60 13.95; Si31 7.81 13.46 13.89; H159 8.21 9.23 17.71; H160 8.22 9.98 17.72"}, "run_times": ["relaxations with the learned potential PET-MAD and D3(BJ) (160 atoms): 33 s on 8 vCPUs (AMD EPYC).", "search for the step's paths with the learned potential PET-MAD and D3(BJ) (160 atoms): 929 s on 16 vCPUs (AMD EPYC).", "r²SCAN+rVV10 relaxation in our DFT code, with the learned potential PET-MAD choosing the steps, 4 runs (158 to 160 atoms): 71 to 336 s each on 16 vCPUs (AMD EPYC, Intel Xeon).", "r²SCAN+rVV10 single point in our DFT code, with a search for lower electronic states, 8 runs (158 to 160 atoms): 169 to 405 s each on 16 vCPUs (AMD EPYC).", "r²SCAN+rVV10 search for saddles and their ends in our DFT code, with the learned potential PET-MAD choosing the steps (160 atoms): 2,063 s on 16 vCPUs (AMD EPYC).", "r²SCAN+rVV10 relaxation of a molecule in our DFT code, with the learned potential PET-MAD choosing the steps (2 atoms): 26 s on 8 vCPUs (AMD EPYC).", "r²SCAN+rVV10 single point of a molecule in our DFT code, with a search for lower electronic states (2 atoms): 31 s on 8 vCPUs (AMD EPYC).", "rev-vdW-DF2 single point of a molecule in our DFT code, with a search for lower electronic states (2 atoms): 15 s on 8 vCPUs (Intel Xeon).", "RPBE single point of a molecule in our DFT code, with a search for lower electronic states (2 atoms): 10 s on 8 vCPUs (AMD EPYC).", "HSE06-D3(BJ) single point of a molecule in our DFT code, with a search for lower electronic states (2 atoms): 12 s on 8 vCPUs (Intel Xeon).", "rev-vdW-DF2 single point in our DFT code, with a search for lower electronic states (160 atoms): 83 s on 16 vCPUs (AMD EPYC).", "RPBE single point in our DFT code, with a search for lower electronic states (160 atoms): 129 s on 16 vCPUs (AMD EPYC).", "HSE06-D3(BJ) single point in our DFT code, with a search for lower electronic states (160 atoms): 25 s on one H200.", "rev-vdW-DF2 single points on 3 structures in our DFT code, with a search for lower electronic states (160 atoms): 990 s on 16 vCPUs (Intel Xeon).", "RPBE single points on 3 structures in our DFT code, with a search for lower electronic states (160 atoms): 582 s on 16 vCPUs (AMD EPYC).", "HSE06-D3(BJ) single points on 3 structures in our DFT code, with a search for lower electronic states (160 atoms): 84 s on one H200.", "r²SCAN+rVV10 force constants by finite differences in our DFT code, 4 runs (158 to 160 atoms): 968 to 4,820 s each on 16 vCPUs (AMD EPYC, Intel Xeon).", "r²SCAN+rVV10 force constants by finite differences in our DFT code (2 atoms): 36 s on 8 vCPUs (AMD EPYC)."]}